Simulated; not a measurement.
{"material": "amorphous Si₆₅N₂₅H₁₀ at 2.596 g/cm³", "nominal_atomic_percent": {"H": 10.0, "N": 25.0, "Si": 65.0}, "how_its_cells_were_made": "Learned potentials (NEPs) cooled 6 melts of about 108 atoms (starting temperature 3200 to 3500 K) at 7 to 7.7 K/ps, at the stated density. Of several coolings of each, the amorphous one of lowest energy was annealed by the learned potential PET-MAD. The amorphous ones were 6 from NEP89. VASP, in r²SCAN+rVV10 without spin, then relaxed each glass's atoms at 0 K. Springs hindered gas molecules from forming while it was hot. The density is an input. So fast a quench leaves far more dangling bonds than a real film has, and the composition may really crystallise or unmix.", "cell": "Number 4 of 6. One cell's values scatter about the glass's.", "atoms_in_the_cell": {"H": 11, "N": 27, "Si": 71}, "structure": {"method": "A learned potential's quench, last relaxed in r²SCAN+rVV10 by our DFT code.", "cubic_cell_side_angstrom": 11.509, "positions_angstrom": {"H": [[9.6, 10.19, 5.7], [8.89, 5.34, 7.5], [0.23, 10.83, 4.39], [10.29, 0.44, 9.4], [7.46, 9.59, 7.35], [6.58, 7.67, 1.78], [4.15, 6.98, 0.62], [0.33, 6.92, 9.48], [11.42, 0.69, 11.27], [7.25, 11.38, 6.25], [9.7, 3.54, 8.9]], "N": [[9.11, 1.94, 10.89], [6.96, 0.39, 0.54], [1.91, 8.23, 0.95], [8.67, 5.72, 4.86], [9.36, 7.79, 10.91], [9.18, 7.8, 6.65], [2.24, 6.77, 4.89], [0.22, 9.47, 10.66], [9.49, 9.6, 8.83], [11.14, 6.24, 3.64], [9.25, 8.24, 3.93], [6.85, 3.25, 0.08], [9.29, 10.62, 11.42], [7.91, 9.8, 2.19], [3.96, 7.8, 2.9], [7.52, 7.46, 8.84], [8.89, 6.38, 1.92], [11.4, 6.12, 0.52], [0.09, 8.49, 5.28], [0.71, 10.75, 1.84], [1.98, 5.86, 2.29], [4.28, 5.05, 3.5], [10.66, 8.54, 1.55], [11.17, 5.99, 6.29], [4.41, 9.53, 0.61], [7.13, 6.13, 11.28], [6.97, 9.06, 11.1]], "Si": [[5.14, 2.08, 5.07], [3.62, 8.19, 1.26], [5.6, 6.9, 5.97], [1.07, 9.88, 5.41], [1.86, 1.13, 6.83], [6.71, 10.09, 3.47], [5.29, 9.19, 10.65], [1.43, 9.84, 9.4], [9.88, 8.77, 5.43], [3.61, 3.51, 11.21], [1.69, 3.75, 4.72], [8.72, 2.65, 6.05], [4.32, 7.33, 9.54], [9.53, 9.31, 2.63], [10.01, 9.35, 10.43], [0.57, 9.3, 0.88], [3.21, 6.71, 6.38], [2.55, 4.51, 6.76], [6.45, 1.19, 8.96], [5.48, 3.21, 1.14], [2.68, 2.75, 8.19], [7.71, 7.59, 10.54], [6.26, 4.39, 8.49], [3.15, 6.37, 3.43], [0.66, 4.99, 3.05], [6.57, 0.9, 3.66], [7.7, 10.34, 0.55], [2.96, 8.46, 8.02], [0.88, 5.52, 9.37], [0.5, 6.85, 5.03], [4.95, 10.96, 9.19], [10.06, 7.11, 0.82], [4.55, 10.07, 7.11], [4.58, 9.17, 3.76], [9.5, 3.58, 10.39], [2.86, 0.11, 10.11], [9.45, 6.13, 6.39], [6.96, 5.29, 4.87], [0.57, 10.89, 7.48], [11.41, 4.5, 11.24], [6.04, 9.09, 5.57], [0.34, 4.77, 7.3], [3.69, 3.38, 3.67], [1.64, 2.24, 10.23], [3.8, 11.16, 0.7], [9.88, 11.21, 8.18], [9.45, 6.56, 3.55], [7.16, 6.34, 1.52], [1.56, 6.53, 0.77], [10.16, 1.76, 2.28], [6.59, 3.52, 6.32], [2.94, 10.69, 4.18], [9.99, 0.68, 0.14], [5.91, 4.85, 2.84], [5.58, 0.92, 1.54], [2.88, 5.68, 10.51], [6.09, 6.64, 8.22], [9.98, 1.0, 4.57], [0.31, 3.24, 1.63], [3.79, 0.39, 5.91], [10.71, 2.76, 7.29], [8.01, 0.75, 7.2], [8.32, 2.51, 3.53], [0.36, 2.05, 5.38], [7.42, 4.55, 10.58], [8.4, 8.61, 7.93], [4.75, 2.8, 9.16], [10.91, 11.08, 2.96], [7.4, 1.7, 10.99], [2.52, 2.46, 1.78], [2.19, 0.11, 2.19]]}}, "density": {"method": "It's an input.", "g_per_cm3": 2.6}, "pressure": {"method": "The static pressure at that density, in r²SCAN+rVV10 by our DFT code.", "known_error": "It was within 1.5 GPa of VASP's in 19 films. It depends on the quench, and isn't a prediction of a deposited film's stress.", "gpa": 3.9}, "thermal_conductivity": {"method": "Calculated by the harmonic theory of Allen and Feldman, in r²SCAN+rVV10 without spin, by our plane-wave PAW DFT code. That relaxed the cell's atoms again at its volume, to 0.003 eV/Å, and found its force constants by perturbation theory, at 500 eV and the k-point (¼, ¼, ¼). They were interpolated to 4×4×4 wavevectors. The long-ranged forces of the Born charges are left out in this cell, and the levels there are smeared by 0.05 eV. A mode's diffusivity sums its couplings to the others by the heat flux, and we gave that sum's delta function a Gaussian's standard deviation of 1.3 meV, which is four spacings of the lower half of the modes. The modes have Bose–Einstein statistics, and the structure is frozen at every temperature. Anharmonicity, the long free paths of sound waves, any electrons' heat and a film's interfaces are left out.", "known_error": "It failed its check, and can read far too low. For 17 films of silicon nitride, silicon and carbon at room temperature, it gave a median 0.7 of the measured value, and 0.4 to 1.0 for eight in ten. It told them apart no better than one constant does. Hydrogenated silicon came out at a third of the measured value, and a bulk diamond-like carbon at under a tenth. Three carbon films read 0.8 to 1.5 at room temperature, and 0.4 to 0.9 at 100 K.", "cautions": ["Some of these results are doubtful; see the notes after them."], "at_300_k_w_per_m_k": 0.795, "along_x_y_and_z_at_300_k_w_per_m_k": [0.833, 0.784, 0.767], "by_temperature_w_per_m_k": {"100 K": 0.404, "150 K": 0.572, "200 K": 0.679, "250 K": 0.748, "300 K": 0.795, "400 K": 0.85, "500 K": 0.879, "600 K": 0.897}, "notes_on_the_results": {"cautions": ["In this cell, halving or doubling the Gaussian changes the value at 100 K by 15%.", "Its response to a field was very uneven, or off by over 10% by the program's estimate, so it was run again without the field."]}}, "run_times": ["r²SCAN+rVV10 relaxation, perturbation theory with a field and Allen–Feldman sums in our DFT code (109 atoms): 867 s on 16 vCPUs (AMD EPYC).", "r²SCAN+rVV10 relaxation, perturbation theory and Allen–Feldman sums in our DFT code (109 atoms): 630 s on 16 vCPUs (AMD EPYC)."]}